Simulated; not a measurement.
{"formula": "Ti4Au2Ga5", "space_group": "P2/m", "property": "orbital make-up of the electronic states", "method": {"name": "r²SCAN, with Löwdin's projections of the states", "program": "our DFT code", "known_error": "In our tests on 61 crystals, our DFT code and VASP agreed within 0.05 eV on a centre and 1 point on a share nine times in ten, but another choice of orbitals often changes a share by 10 to 60% of itself, and typically moves a centre by 0.1 eV, or by 0.3 for an early metal's d and 0.7 for a metal's p."}, "notes": ["Our DFT code projects the states on free atoms' orbitals, made orthogonal by Löwdin's method, and our own script averages over energy, so counts and shares are approximate.", "A shell's centre is the mean energy of the middle 80% of its filled states, over all its element's atoms, and its marks are the means around their 10% and 90% points. Its count includes its share of the bonds, so a formally empty shell has one too.", "Energies are from the Fermi level, and states are counted down to −12 eV, or −17 for Ti 3d, Ga 4s and Ga 4p. A shell may have gaps between its marks, so its centre is a mean and needn't be a level. Weight in a distant band can pull a mark far out, and the centre too.", "Densities of states are of both spins, and are converged to about 5%, except beside narrow peaks and in dips. Those at the Fermi level are averaged over about 0.1 eV, so beside a steep edge they take in its tail.", "The rest of the states lies in shells that aren't named, such as most elements' outer s, or in no orbital, as between the atoms. Most metals' empty p shells aren't projected on, so their neighbours' counts and shares take in part of that weight.", "These states are calculated without spin–orbit coupling, which would split Au 5d."], "caution": "The crystal's structure or ground state is in some doubt; see the notes after the results.", "structure": {"cell": {"a": 6.882, "b": 2.859, "c": 9.095, "beta": 94.63}, "sites": [["Ti", "2m", 0.2051, 0, 0.5549], ["Ti", "2m", 0.3296, 0, 0.1006], ["Au", "2n", 0.4383, 0.5, 0.3556], ["Ga", "1b", 0, 0.5, 0], ["Ga", "2n", 0.0613, 0.5, 0.2985], ["Ga", "2n", 0.3076, 0.5, 0.8382]], "relaxed_in": "r²SCAN", "starting_structure": "a calculated one from the Alexandria database"}, "values": {"filled_shells": {"Ti 3d": {"electrons_per_atom": 2.9, "centre_eV": -1.62, "lower_mark_eV": -5.3, "upper_mark_eV": -0.3}, "Au 5d": {"electrons_per_atom": 9.5, "centre_eV": -5.58, "lower_mark_eV": -7.0, "upper_mark_eV": -3.7}, "Ga 4s": {"electrons_per_atom": 1.1, "centre_eV": -6.72, "lower_mark_eV": -9.8, "upper_mark_eV": -2.7}, "Ga 4p": {"electrons_per_atom": 2.3, "centre_eV": -3.45, "lower_mark_eV": -8.0, "upper_mark_eV": -0.8}}, "states_at_the_fermi_level_per_eV_per_atom": 0.44, "mean_states_per_eV_per_atom_in_ranges_from_the_fermi_level": {"−1.5 to 0 eV": 0.65, "−0.3 to 0 eV": 0.55, "0 to 0.3 eV": 0.61, "0 to 1.5 eV": 0.7}, "shares_at_the_fermi_level_percent": {"Ti 3d": 73, "Ga 4p": 14, "Au 5d": 4, "Ga 4s": 2, "the rest": 8}, "states_at_the_fermi_level_per_eV_per_atom_of_its_element": {"Ti 3d": 0.87, "Au 5d": 0.1, "Ga 4s": 0.016, "Ga 4p": 0.13}}, "ground_state": {"method": "r²SCAN", "program": "our DFT code", "energy_above_hull_meV_per_atom": 48, "magnetic_order": "antiferromagnetic"}, "notes_on_the_results": {"notes": ["Within 1.5 eV of the Fermi level the density of states, per eV and atom and averaged over about 0.1 eV, is highest (1.14) at the upper end of that range. Within 1.5 eV of the Fermi level it is lowest (0.44) at the Fermi level.", "The remaining notes are on the crystal's structure and ground state.", "Only some starts reach its moments, and DFT often gives such a metal moments that the real one lacks, so this one's may not be real."]}, "run_times": {"this_property": ["Our DFT code, r²SCAN single point with density of states, 2 runs (11 atoms, 240 k-points, 1,840-point k-mesh for the density of states, spin-polarised): 3.5 to 4.9 min each on 16 vCPUs (AMD EPYC)."]}}